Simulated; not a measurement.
{"formula": "SrCo2In9", "space_group": "P6/mmm", "property": "Bader charges", "method": {"name": "r²SCAN, with Bader's analysis of the density", "program": "our DFT code", "known_error": "In our tests on over 100 crystals, our DFT code's and VASP's mean charges of an element differed by 0.01 e in the median, and by about 0.3 e at most, in perchlorates, where our DFT code's match a calculation with all the electrons."}, "notes": ["Sites are numbered by element in the order of the structure's list, and are given only where an element's atoms differ by 0.05 e or more.", "A Bader charge is not an oxidation state: in a salt it's usually smaller, and in an alloy it also counts how the atoms share the space.", "Our own script averages the atoms' charges, and gives any maximum of the density on a bond between two like atoms of a non-metal or metalloid to those atoms.", "Electrons between the atoms, as in an electride, count as an atom's unless the density has a maximum there.", "The remaining notes are on the crystal's structure and ground state.", "r²SCAN puts the magnetic metals Cr, Fe and Co too low in energy beside many of their compounds, so one that has been made can seem unstable, most of all where that element is among its competing phases."], "values": {"mean_charges_e": {"Sr": 1.43, "Co": -0.54, "In": -0.04}, "charges_of_unlike_sites_e": {"In1": 0.11, "In2": -0.11}, "mean_basin_volumes_Å3": {"Sr": 23.7, "Co": 15.2, "In": 24.8}}, "structure": {"cell": {"a": 8.693, "c": 4.241}, "sites": [["Sr", "1a", 0, 0, 0], ["Co", "2c", "1/3", "2/3", 0], ["In", "3f", 0.5, 0, 0], ["In", "6m", 0.2089, 0.4178, 0.5]], "relaxed_in": "r²SCAN", "starting_structure": "a calculated one, made by putting other elements into a structure from the Materials Project or the Crystallography Open Database and relaxing it with the learned potential PET-OMat"}, "ground_state": {"method": "r²SCAN", "program": "our DFT code", "energy_above_hull_meV_per_atom": 20, "magnetic_order": "none"}, "run_times": {"this_property": ["Our DFT code, r²SCAN single point with Bader charges (12 atoms, 432 k-points): 81 s on 4 vCPUs (Intel Xeon)."]}}